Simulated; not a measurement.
{"formula": "BeO", "space_group": "P6_3mc", "property": "relaxed structure and ground state", "method": {"name": "SCAN", "program": "VASP 6.6.1", "in_general": "The crystal is relaxed with density functional theory in VASP, a plane-wave PAW code, using SCAN, a meta-GGA functional, with spin. DFT starts from a learned potential's guess (PET-MAD or PET-OMat) where that lies near the starting structure, and from the starting structure too where the guess goes far. A few collinear magnetic orders are tried wherever a moment survives, and the relaxation keeps the starting symmetry unless such an order lowers it. All this is at 0 K, for perfectly ordered crystals, without zero-point energy, spin–orbit coupling, a Hubbard U or long-range dispersion forces. VASP gives the energies, forces and stresses, and our own optimiser moves the atoms and the cell, with the stress corrected for the finite cutoff."}, "structure": {"cell": {"a": 2.687, "c": 4.366}, "sites": [["Be", "2b", "1/3", "2/3", 0], ["O", "2b", "1/3", "2/3", 0.3774]], "relaxed_in": "SCAN", "starting_structure": "a measured one from the Crystallography Open Database", "before_relaxation": {"space_group": "P6_3mc", "cell": {"a": 2.698, "c": 4.38}, "sites": [["Be", "2b", "1/3", "2/3", 0], ["O", "2b", "1/3", "2/3", 0.378]]}}, "values": {"volume_Å3_per_atom": 6.83, "density_g_per_cm3": 3.04, "formation_energy_eV_per_atom": -3.027, "band_gap_eV": 8.59, "least_direct_gap_eV": 8.59, "magnetic_order": "none"}, "measured": ["Measured at an unlisted temperature: a = 2.698 Å and c = 4.380 Å (Wyckoff, Crystal Structures, volume 1, 1963; COD 9008861). The relaxed volume is 1.1% smaller. In the measured cell, the relaxed fractional coordinates put every atom within 0.01 Å of its measured place."], "notes_on_the_results": {"notes": ["Relaxed BeO: space group P6_3mc, 4 atoms in the primitive cell, 6.83 Å³ per atom, 3.04 g/cm³", "Neighbours: Be has 4 O (3 at 1.64 and 1 at 1.65 Å) [BeO₄ tetrahedron]. O has 4 Be (3 at 1.64 and 1 at 1.65 Å). The shortest Be–Be distance is 2.68 Å.", "Formation energy: −3.027 eV per atom, from hcp Be (space group P6_3/mmc) and O₂ molecules.", "Magnetism: no moments survive from a start with parallel spins.", "Band gap (SCAN): 8.59 eV, direct, at Γ."]}, "run_times": {"this_calculation": ["VASP, SCAN single point, 2 runs (4 atoms): 17 s (847 k-points) and 18 s (245 k-points, spin-polarised, light settings) on 4 vCPUs (AMD EPYC).", "The learned potential PET-OMat, finite-difference Hessian to precondition DFT's relaxation (4 atoms): 9 s on 4 vCPUs (AMD EPYC).", "VASP, SCAN relaxation (4 atoms, 245 k-points, 3 steps): 31 s on 4 vCPUs (AMD EPYC).", "VASP, SCAN single point with band energies (4 atoms, 486 k-points, bands at 177 k-points): 46 s on 4 vCPUs (AMD EPYC).", "Together these used 8.1 vCPU-minutes."]}}